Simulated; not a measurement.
{"molecule": "Co(tBu-dad)2", "what": "The cross section and rate for the ionisation of bis(1,4-di-tert-butyl-1,4-diazabutadiene)cobalt by electrons, with its polarisability, in the gas", "formula": "C20H40CoN4", "ligands": {"tBu-dad": "1,4-di-tert-butyl-1,4-diazabutadiene"}, "about": "Each species is calculated as one molecule in vacuum, in its lowest form found. Molecules are chosen to fill series, and some have never been made.", "series": ["The ions of CoL2 (L neutral), in the gas"], "method": {"structure": "The lowest form found of the neutral, a doublet, from starts that the learned potential OrbMol-v2 proposed. It was relaxed in ωB97X-D3(BJ), in PySCF.", "cross_section": "The binary-encounter-Bethe (BEB) model of Kim and Rudd (Phys. Rev. A 50, 3954), a formula with no fitted constant, on the binding and kinetic energies of Hartree–Fock orbitals from PySCF 2.15.1. Those are in def2-TZVP. The level with the largest share (96%) of the orbital that ωB97X-D3(BJ)'s ion lacks is moved to ωB97M-V's vertical ionisation energy, as is any that lies above that, and the others keep Hartree–Fock's energies, which are often too deep. The rates depend strongly on those levels, so they're rougher than the peak. It's the total over all the ions that a collision gives, but leaves out excitation followed by autoionisation. Orbitals of like energies are listed together. Atoms beyond Ne have that basis uncontracted, and SBKJC core potentials, after Huo and Kim (Chem. Phys. Lett. 319, 576). Ionisation from those cores is left out.", "dipole_and_polarisability": "ωB97M-V without its VV10 term, in PySCF, with all electrons in x2c-TZVPPall and diffuse functions. The polarisability is the electronic part alone, from the dipole in small static fields."}, "checks_against_measurements": ["On 1 measured peak cross section of a transition metal's compound, BEB on Hartree–Fock's levels is off by 0.30 Å² (2.0%), but that is too few to judge. BEB on G₀W₀'s levels is off by 9.7%.", "The rates, and the cross sections away from the peak, aren't checked.", "On 16 measured polarisabilities (of hydrides, halides, three metallocenes and OsO4), ωB97M-V is off by a mean of 0.31 Å³ (3.6%), which passes the limit of 6% that was set beforehand, as do its trends. It had no case like this one, so this counts as unchecked."], "doubts": ["Some of these results are doubtful; see the notes after them."], "vertical_ionisation_energy_eV": {"ωB97M-V": 5.74, "PBE0-D3(BJ)": 5.67, "r²SCAN-D4": 5.56, "B2GP-PLYP-D3(BJ)": 5.59}, "Hartree–Fock_orbitals_[binding_eV,kinetic_eV,electrons]": [[6.8, 40.0, 2, "moved to the ionisation energy"], [8.6, 39.7, 1], [8.6, 44.4, 1], [10.1, 69.0, 2], [10.6, 82.3, 1], [10.9, 44.4, 1], [10.9, 52.7, 1], [11.4, 45.0, 3], [11.6, 34.0, 2], [11.8, 111.4, 1], [12.1, 43.2, 1], [12.5, 34.8, 3], [12.5, 56.9, 1], [12.7, 36.7, 1], [12.7, 39.9, 4], [13.0, 33.2, 4], [13.0, 37.2, 2], [13.0, 88.4, 1], [13.3, 105.8, 1], [13.6, 60.1, 1], [13.8, 30.5, 7], [13.8, 77.3, 1], [13.9, 28.1, 1], [13.9, 34.2, 7], [14.0, 36.5, 1], [14.1, 32.8, 1], [14.6, 37.9, 1], [14.7, 28.9, 9], [15.0, 27.3, 3], [15.0, 31.8, 2], [15.4, 28.4, 3], [15.4, 33.9, 1], [15.5, 65.7, 1], [15.8, 160.6, 2], [15.9, 28.2, 5], [16.2, 29.1, 3], [16.6, 29.3, 3], [16.6, 72.0, 4], [17.1, 29.2, 2], [17.2, 34.2, 2], [17.5, 34.3, 1], [17.6, 93.5, 2], [18.0, 149.4, 1], [18.2, 31.5, 2], [18.2, 37.8, 2], [18.9, 37.5, 2], [19.3, 91.6, 2], [20.5, 37.2, 4], [21.3, 41.0, 4], [24.3, 43.0, 2], [25.2, 34.7, 14], [25.2, 39.0, 4], [28.2, 42.3, 4], [29.2, 37.9, 4], [32.4, 47.1, 4], [33.3, 46.7, 3], [33.8, 47.4, 1], [75.0, 113.7, 3], [85.0, 116.3, 3], [119.0, 60.0, 1], [127.4, 60.9, 1], [305.5, 435.9, 40], [422.5, 601.9, 8]], "BEB_cross_section_Å²": {"8 eV": 0.946, "10 eV": 1.9, "12 eV": 3.16, "15 eV": 7.46, "20 eV": 19.7, "30 eV": 38.7, "50 eV": 55.6, "70 eV": 59.9, "100 eV": 59.1, "200 eV": 47.9, "500 eV": 28.6, "1000 eV": 17.5}, "its_peak": {"eV": 78, "Å²": 60.2}, "BEB_rate_coefficient_for_Maxwellian_electrons_m³_per_s": {"kT = 2 eV": {"value": 2.8e-15, "with_the_methods'_highest_and_lowest_ionisation_energies": [2.8e-15, 3.1e-15]}, "kT = 3 eV": {"value": 1.4e-14, "with_the_methods'_highest_and_lowest_ionisation_energies": [1.4e-14, 1.5e-14]}, "kT = 5 eV": {"value": 7.8e-14, "with_the_methods'_highest_and_lowest_ionisation_energies": [7.8e-14, 8e-14]}, "kT = 10 eV": {"value": 3.9e-13, "with_the_methods'_highest_and_lowest_ionisation_energies": [3.9e-13, 4e-13]}}, "in_ωB97M-V": {"dipole_moment_D": 0.0, "mean_polarisability_Å³": 46.0}, "atoms_in_ωB97X-D3(BJ)_Å": "Co 0.000 0.000 0.000; C -0.632 3.809 1.322; C -1.397 2.763 0.497; C -2.912 2.991 0.620; C -0.987 2.873 -0.976; N -1.031 1.410 0.946; C -1.373 0.989 2.157; C -0.978 -0.311 2.542; N -0.279 -1.032 1.674; C 0.142 -2.401 2.012; C 1.042 -2.888 0.871; C -1.091 -3.312 2.117; C 0.935 -2.423 3.328; H -0.893 3.741 2.390; H 0.453 3.652 1.226; H -0.867 4.829 0.977; H -3.461 2.213 0.067; H -3.188 3.973 0.205; H -3.246 2.965 1.668; H 0.089 2.672 -1.092; H -1.528 2.132 -1.583; H -1.203 3.878 -1.371; H -1.943 1.616 2.851; H -1.250 -0.695 3.531; H 1.933 -2.248 0.783; H 0.506 -2.840 -0.090; H 1.368 -3.925 1.042; H -1.653 -3.304 1.171; H -0.794 -4.350 2.336; H -1.767 -2.974 2.918; H 0.313 -2.123 4.185; H 1.792 -1.735 3.269; H 1.317 -3.437 3.530; C -2.779 -1.039 -1.177; C -1.749 -1.230 -2.295; C -2.224 -0.489 -3.554; C -1.582 -2.728 -2.589; N -0.476 -0.674 -1.807; C 0.576 -0.597 -2.613; C 1.777 -0.076 -2.086; N 1.787 0.299 -0.813; C 3.005 0.871 -0.215; C 3.305 2.236 -0.853; C 4.202 -0.076 -0.395; C 2.726 1.055 1.280; H -3.754 -1.465 -1.462; H -2.914 0.030 -0.955; H -2.439 -1.527 -0.251; H -1.535 -0.636 -4.400; H -3.216 -0.854 -3.864; H -2.299 0.592 -3.357; H -0.832 -2.898 -3.376; H -2.535 -3.171 -2.922; H -1.252 -3.260 -1.683; H 0.532 -0.925 -3.657; H 2.663 0.010 -2.725; H 4.194 2.697 -0.394; H 2.451 2.917 -0.716; H 3.491 2.137 -1.934; H 4.467 -0.203 -1.455; H 5.088 0.320 0.127; H 3.969 -1.069 0.021; H 1.846 1.698 1.432; H 2.511 0.086 1.755; H 3.589 1.513 1.788", "notes_on_the_results": {"doubts": ["In ωB97M-V, Co(tBu-dad)2 is a mixture of spins (⟨S²⟩ is 2.47, against 0.75 for a pure doublet), and no energy is corrected for that.", "In ωB97M-V, Co(tBu-dad)2⁺ at the neutral's structure is a mixture of spins (⟨S²⟩ is 2.83, against 2.00 for a pure triplet), and no energy is corrected for that."]}, "run_times": ["ωB97X-D3(BJ) relaxations of a neutral species, with its vibrations, and its single points in four functionals and with spin–orbit coupling, and its ions at that structure, its Hartree–Fock orbitals and its dipole in small fields, in PySCF (65 atoms): 35,202 s on 60 vCPUs (Intel Xeon).", "ωB97X-D3(BJ) single points of a neutral and its cation, with the neutral's Hartree–Fock orbitals, in PySCF (65 atoms): 957 s on 60 vCPUs (Intel Xeon)."]}